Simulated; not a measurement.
{"formula": "VCrFeAl", "space_group": "F-43m", "property": "plasma frequency and Fermi velocity", "method": {"name": "r²SCAN", "program": "The DFT code and BoltzTraP2 26.3.1", "known_error": "In our tests on 28 metals, its plasma frequencies missed the measured ones by 13% in the median and were mostly too high, most of all in the magnets Fe and FeSn, at 1.7 and 2.6 times the measured."}, "notes": ["BoltzTraP2 interpolated the bands from 145 irreducible k-points. The sums over the Fermi surface are at 300 K, without spin–orbit coupling. The plasma frequency is Drude's, unscreened. All electrons are taken to have one mean free path λ, which isn't calculated. Correlations that make electrons heavier are left out.", "These are the figures of the magnetic order that is given, and can change much with that order.", "The remaining notes are on the crystal's structure and ground state.", "r²SCAN puts the magnetic metals Cr, Fe and Co too low in energy beside many of their compounds, so one that has been made can seem unstable, most of all where that element is among its competing phases.", "r²SCAN can give a metal moments that are too large, or that the real one lacks, and can choose the wrong order."], "structure": {"cell": {"a": 5.84}, "sites": [["V", "4a", 0, 0, 0], ["Cr", "4c", 0.25, 0.25, 0.25], ["Fe", "4d", 0.75, 0.75, 0.75], ["Al", "4b", 0.5, 0.5, 0.5]], "relaxed_in": "r²SCAN", "starting_structure": "a calculated one from the Open Quantum Materials Database"}, "values": {"plasma_frequency_eV": 2.72, "rms_fermi_velocity_1e5_m_per_s": 2.1, "resistivity_times_mean_free_path_1e-16_ohm_m2": 16.1, "spin_polarisation_of_current_percent": -100}, "ground_state": {"method": "r²SCAN", "program": "dft", "energy_above_hull_meV_per_atom": 58, "magnetic_order": "ferrimagnetic"}, "notes_on_the_results": {"notes": ["The mean plasma frequency is 0.09 eV for the majority spin and 2.72 eV for the minority spin, which add in squares. In these sums the two spins have 0.00 and 0.80 states per eV and atom. With one relaxation time, the current's spin polarisation is 100%, in favour of the minority spin."]}, "run_times": {"this_property": ["r²SCAN single point with band energies, 3 runs (4 atoms, 16×16×16 k-mesh, spin-polarised): from 19 s (bands at 56 k-points) to 30 s (bands at 320 k-points) on 4 vCPUs, summing to 68 s.", "BoltzTraP2, band interpolation and Boltzmann transport, 2 runs (4 atoms, 8 bands): 6 s (56 irreducible k-points) and 7 s (145 irreducible k-points) on 4 vCPUs (AMD EPYC).", "Together these used 5.4 vCPU-minutes."]}}